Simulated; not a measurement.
{"formula": "KLa2PtO5", "space_group": "P4/mbm", "property": "effective masses", "method": {"name": "r²SCAN without spin–orbit coupling or phonons, as the bare bands' conductivity masses, averaged over each edge's carriers at 300 K", "program": "The DFT code and BoltzTraP2 26.3.1"}, "notes": ["A carrier's mass is the harmonic mean over directions.", "The distance to the next band is the least at one k-point, among the states within 0.1 eV of the edge.", "Spin–orbit coupling on its heavy atoms can change the masses markedly.", "The moments are held in their order, which a real crystal may have lost at 300 K. Another order, even of nearly the same energy, can halve or double a heavy mass.", "The remaining notes are on the crystal's structure and ground state.", "The ground state's band edges weren't searched for again with spin–orbit coupling, so its gap with that may be too wide. The ground state's two gaps alone don't show whether spin–orbit coupling has inverted the bands.", "The magnetic orders were compared without spin–orbit coupling, which is strong on Pt, and can change which is lowest.", "r²SCAN can choose the wrong magnetic order, or give one to a crystal that really has none."], "caution": "Some of these results are doubtful; see the notes after them.", "values": {"electron_mass_mₑ": 8.7, "electron_masses_by_direction_mₑ": {"in the ab plane": 10, "along c": 6.4}, "electron_density_of_states_mass_mₑ": 16, "effective_density_of_conduction_states_at_300_K_per_cm3": 1.6e+21, "distance_to_the_next_conduction_band_of_its_spin_eV": 0.0, "hole_mass_mₑ": 5.5, "hole_masses_by_direction_mₑ": {"in the ab plane": 5.5, "along c": 5.7}, "hole_density_of_states_mass_mₑ": 5.9, "effective_density_of_valence_states_at_300_K_per_cm3": 3.6e+20, "distance_to_the_next_valence_band_of_its_spin_eV": 0.0}, "structure": {"cell": {"a": 6.983, "c": 5.83}, "sites": [["K", "2a", 0, 0, 0], ["La", "4h", 0.1812, 0.6812, 0.5], ["Pt", "2d", 0, 0.5, 0], ["O", "2b", 0, 0, 0.5], ["O", "8k", 0.3667, 0.8667, 0.2473]], "relaxed_in": "r²SCAN", "starting_structure": "a calculated one from the Alexandria database"}, "ground_state": {"method": "r²SCAN", "program": "dft", "energy_above_hull_meV_per_atom": 28, "magnetic_order": "antiferromagnetic"}, "notes_on_the_results": {"notes": ["Two bands of one spin meet at the conduction bottom, to within 5 meV.", "The gap of these bands, 0.12 eV, is well under HSE06's, 1.29, but HSE06 can overstate the gaps of such compounds, so either may be the nearer.", "The real crystal may be a metal, without these band edges.", "The magnetic cell is twice as large as the crystal's primitive cell. That folds the bands, so the next band can be the same one, brought from another wavevector.", "The remaining notes are on the crystal's structure and ground state.", "Without a U, the gap in r²SCAN of a compound with moments on an open d shell can be several times too narrow.", "Spin–orbit coupling takes the ground state's largest spin moment from 0.39 to 0.20 μB."], "on_the_method": {"known_error": "We have no test on magnets or on bands as narrow as its electrons' and holes', whose masses depend strongly on the functional, and whose real carriers often hop as small polarons."}}, "run_times": {"this_property": ["r²SCAN single point with band energies, 6 runs (36 atoms, 150 k-points, spin-polarised): from 13 s (bands at 1 k-point) to 6.4 min (bands at 320 k-points) on 16 vCPUs, summing to 18 min.", "BoltzTraP2, band interpolation and Boltzmann transport (36 atoms, 20 bands, 318 irreducible k-points): 6 s on 4 vCPUs (AMD EPYC).", "Together these used 4.7 vCPU-hours."]}}